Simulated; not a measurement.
{"formula": "PbTe", "space_group": "P6_3/mmc", "property": "orbital make-up of the electronic states", "method": {"name": "r²SCAN+rVV10, with Löwdin's projections of the states", "program": "our DFT code", "known_error": "In our tests on 61 crystals, our DFT code and VASP agreed within 0.05 eV on a centre and 1 point on a share nine times in ten, but another choice of orbitals often changes a share by 10 to 60% of itself, and typically moves a centre by 0.1 eV, or by 0.3 for an early metal's d and 0.7 for a metal's p."}, "notes": ["Our DFT code projects the states on free atoms' orbitals, made orthogonal by Löwdin's method, and our own script averages over energy, so counts and shares are approximate.", "A shell's centre is the mean energy of the middle 80% of its filled states, over all its element's atoms, and its marks are the means around their 10% and 90% points. Its count includes its share of the bonds, so a formally empty shell has one too.", "Energies are from the valence-band top, and states are counted down to −17 eV. A shell may have gaps between its marks, so its centre is a mean and needn't be a level. Weight in a distant band can pull a mark far out, and the centre too.", "The shares of the highest filled and the lowest empty state are means over any states that are degenerate with them. Those within 0.3 eV can differ, since a flatter band nearby can outweigh that state.", "The rest of the states lies in shells that aren't named, such as most elements' outer s, or in no orbital, as between the atoms.", "These states are calculated without spin–orbit coupling, which would split Pb 6p and Te 5p, and could mix or swap the make-up of the band edges.", "The remaining notes are on the crystal's structure and ground state.", "Without spin–orbit coupling, the gap in r²SCAN+rVV10 of a compound of Pb, Bi or Po can be far wider than the real one, as it is in PbTe and Bi₂Te₃.", "With spin–orbit coupling a gap in r²SCAN+rVV10 is usually too narrow, so it needn't be nearer the real one than the gap without."], "values": {"filled_shells": {"Pb 6s": {"electrons_per_atom": 2.0, "centre_eV": -8.17, "lower_mark_eV": -10.6, "upper_mark_eV": -2.8}, "Pb 6p": {"electrons_per_atom": 1.8, "centre_eV": null, "lower_mark_eV": null, "upper_mark_eV": -1.8}, "Te 5s": {"electrons_per_atom": 1.8, "centre_eV": -11.2, "lower_mark_eV": -12.2, "upper_mark_eV": -7.9}, "Te 5p": {"electrons_per_atom": 4.4, "centre_eV": -2.56, "lower_mark_eV": -5.4, "upper_mark_eV": -1.1}}, "shares_within_0.3_eV_of_the_valence_band_top_percent": {"Te 5p": 74, "Pb 6s": 22, "Pb 6p": 4, "the rest": 1}, "shares_within_0.3_eV_of_the_conduction_band_bottom_percent": {"Pb 6p": 79, "Te 5s": 13, "Te 5p": 4, "the rest": 4}, "shares_of_the_highest_filled_state_percent": {"Te 5p": 77, "Pb 6s": 22}, "shares_of_the_lowest_empty_state_percent": {"Pb 6p": 84, "Te 5s": 12, "the rest": 5}}, "structure": {"cell": {"a": 4.503, "c": 7.903}, "sites": [["Pb", "2a", 0, 0, 0], ["Te", "2c", "1/3", "2/3", 0.25]], "relaxed_in": "r²SCAN+rVV10", "starting_structure": "a calculated one from the Materials Project"}, "ground_state": {"method": "r²SCAN+rVV10", "program": "our DFT code", "energy_above_hull_meV_per_atom": 44, "magnetic_order": "none"}, "notes_on_the_results": {"notes": ["Part of Pb 6p lies far down, among the s bands, which pull its lower mark down to −11.0 eV, and can pull its centre too, which comes out at −3.95 eV, so neither is given as a value.", "The remaining notes are on the crystal's structure and ground state.", "The crystal lies 44 meV per atom above another structure of this formula, a measured one (COD 9011358) in space group Fm-3m."]}, "run_times": {"this_property": ["Our DFT code, r²SCAN+rVV10 single point with density of states (4 atoms, 256 k-points, 1,372-point k-mesh for the density of states): 15 s on 4 vCPUs (AMD EPYC)."]}}